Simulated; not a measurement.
{"formula": "MoB3", "space_group": "R-3m", "property": "relaxed structure and formation energy", "method": {"name": "r²SCAN", "program": "dft", "known_error": "On alloys and other crystals with few anions or none in our tests, it missed measured formation enthalpies by 0.05 eV per atom and volumes by 1.5% on average. Its competing phases and elements may have used one too. Put on one zero, their energies agreed within 0.13 meV per atom in nine of ten, but about one magnetic run in fifty ended in another state."}, "notes": ["A learned potential took the relaxation's first steps, and DFT finished it. No distortion of lower symmetry was looked for, except any that an order of spins or orbitals brings, so the crystal may be unstable against one.", "The hull is built from a list of measured and predicted phases of these elements, in the same method. Most of those were relaxed by a learned potential and then loosely by DFT, which in a few left the potential's cell as it was.", "In our tests the cohesive energies of 22 transition metals missed by 0.4 eV per atom on average, and a compound carries its elements' errors in proportion.", "The states at the Fermi level are averaged over about 0.1 eV.", "The formation energy is relative to bcc Mo and α-rhombohedral B.", "Our list of phases has no other structure of this formula, so none was compared.", "The relaxed crystal is itself among the listed phases, one from the Materials Project."], "values": {"formation_energy_eV_per_atom": -0.335, "energy_above_hull_meV_per_atom": 2, "cohesive_energy_eV_per_atom": 6.39, "band_gap_eV": 0.0, "states_at_fermi_level_per_eV_per_atom": 0.11, "unenhanced_sommerfeld_coefficient_mJ_per_K2_per_mol_of_atoms": 0.25, "density_g_per_cm3": 5.83, "volume_Å3_per_atom": 9.14, "magnetic_order": "none", "dimensions_of_bonding": 3, "is_polar": false, "nearest_neighbours_Å": {"B–B": 1.72, "Mo–B": 2.33}, "neighbours": {"Mo": "12 B (6 at 2.33 and 6 at 2.34 Å) and 4 Mo (3 at 3.01 and 1 at 3.08 Å)", "B": "3 B (1 at 1.72 and 2 at 1.74 Å) and 4 Mo (2 at 2.33 and 2 at 2.34 Å)"}, "lowest_mixture_of_other_formulas": [{"formula": "MoB2", "space_group": "R-3m", "share_of_atoms": 0.75, "formation_energy_eV_per_atom": -0.449, "structure_is_from": "the Materials Project"}, {"formula": "B", "share_of_atoms": 0.25}], "energy_above_that_mixture_meV_per_atom": 2}, "structure": {"cell": {"a": 5.205, "c": 9.353}, "sites": [["Mo", "6c", 0, 0, 0.1647], ["B", "18f", 0.3349, 0, 0]], "relaxed_in": "r²SCAN", "before_relaxation": {"source": "a calculated one from the Materials Project", "space_group": "R-3m", "cell": {"a": 5.206, "c": 9.359}, "sites": [["Mo", "6c", 0, 0, 0.1648], ["B", "18f", 0.3349, 0, 0]]}}, "notes_on_the_results": {"notes": ["No moments survive from a start with parallel spins.", "Its electrons could fill whole bands, but these overlap the next by at least 1.16 eV."]}, "run_times": {"relaxation_and_ground_state": ["r²SCAN single point, 4 runs (8 atoms): from 5 s (175 k-points, spin-polarised) to 9 s (1,350 k-points) on 4 vCPUs (AMD EPYC), summing to 27 s.", "r²SCAN relaxation (8 atoms, 576 k-points, 6 steps): 10 s on 4 vCPUs (AMD EPYC).", "r²SCAN single point with band energies (8 atoms, 9×9×9 k-mesh, bands at 319 k-points): 7 s on 16 vCPUs (AMD EPYC).", "Together these used 4.3 vCPU-minutes."]}}